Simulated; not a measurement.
{"formula": "SrCa2Au2", "space_group": "P4/mbm", "property": "Bader charges", "method": {"name": "r²SCAN, with Bader's analysis of the density", "program": "our DFT code", "known_error": "In our tests on over 100 crystals, our DFT code's and VASP's mean charges of an element differed by 0.01 e in the median, and by about 0.3 e at most, in perchlorates, where our DFT code's match a calculation with all the electrons."}, "notes": ["A Bader charge is not an oxidation state: in a salt it's usually smaller, and in an alloy it also counts how the atoms share the space.", "Our own script averages the atoms' charges, and gives any maximum of the density on a bond between two like atoms of a non-metal or metalloid to those atoms.", "Electrons between the atoms, as in an electride, count as an atom's unless the density has a maximum there.", "The values leave out spin–orbit coupling."], "values": {"mean_charges_e": {"Sr": 0.9, "Ca": 1.34, "Au": -1.8}, "mean_basin_volumes_Å3": {"Sr": 27.5, "Ca": 16.2, "Au": 41.6}}, "structure": {"cell": {"a": 8.164, "c": 4.293}, "sites": [["Sr", "2a", 0, 0, 0], ["Ca", "4h", 0.1556, 0.6556, 0.5], ["Au", "4g", 0.369, 0.869, 0]], "relaxed_in": "r²SCAN", "starting_structure": "a calculated one from the Alexandria database"}, "ground_state": {"method": "r²SCAN", "program": "our DFT code", "energy_above_hull_meV_per_atom": 54, "magnetic_order": "none"}, "run_times": {"this_property": ["Our DFT code, r²SCAN single point with Bader charges (10 atoms, 300 k-points): 27 s on 4 vCPUs (AMD EPYC)."]}}